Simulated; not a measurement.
{"formula": "Li2TeI6", "space_group": "R-3", "property": "effective masses", "method": {"name": "r²SCAN+rVV10 without spin–orbit coupling or phonons, as the bare bands' conductivity masses, averaged over each edge's carriers at 300 K", "program": "The DFT code and BoltzTraP2 26.3.1", "known_error": "In our tests against HSE06 with spin–orbit coupling, r²SCAN's mean masses were 8% off for the electrons of 12 semiconductors and 13% off for the holes of nine, which were mostly too light."}, "notes": ["A carrier's mass is the harmonic mean over directions.", "The distance to the next band is the least at one k-point, among the states within 0.1 eV of the edge.", "Spin–orbit coupling on its heavy atoms can change the masses markedly.", "Coordinates of k are in the reciprocal axes of the conventional cell.", "The remaining notes are on the crystal's structure and ground state.", "The gap of a halide in r²SCAN+rVV10 is typically 25 to 35% too narrow, by our tests.", "With spin–orbit coupling a gap in r²SCAN+rVV10 is usually too narrow, so it needn't be nearer the real one than the gap without."], "caution": "Some of these results are doubtful; see the notes after them.", "values": {"electron_mass_mₑ": 2.7, "electron_masses_by_direction_mₑ": {"in the ab plane": 3.8, "along c": 1.7}, "electron_density_of_states_mass_mₑ": 8.7, "effective_density_of_conduction_states_at_300_K_per_cm3": 6.5e+20, "conduction_bottom_at": "near k = (0.19, 0.1, 0.17)", "distance_to_the_next_conduction_band_eV": 0.0, "hole_mass_mₑ": 1.8, "hole_masses_by_direction_mₑ": {"in the ab plane": 1.7, "along c": 2.2}, "hole_density_of_states_mass_mₑ": 6.0, "effective_density_of_valence_states_at_300_K_per_cm3": 3.7e+20, "valence_top_at": "near k = (0, 0.24, 0.33)", "distance_to_the_next_valence_band_eV": 0.03}, "structure": {"cell": {"a": 7.284, "c": 20.431}, "sites": [["Li", "6c", 0, 0, 0.3326], ["Te", "3a", 0, 0, 0], ["I", "18f", -0.0002, 0.3365, 0.7502]], "relaxed_in": "r²SCAN+rVV10", "starting_structure": "a calculated one, made by putting other elements into a structure from the Materials Project or the Crystallography Open Database and relaxing it with the learned potential PET-OMat"}, "ground_state": {"method": "r²SCAN+rVV10", "program": "dft", "energy_above_hull_meV_per_atom": 0, "magnetic_order": "none"}, "notes_on_the_results": {"notes": ["With spin–orbit coupling the conduction bottom is at Γ, so the electrons' masses may differ from these."]}, "run_times": {"this_property": ["r²SCAN+rVV10 single point with band energies, 2 runs (9 atoms, 50 k-points): 18 s (bands at 2 k-points) and 21 s (bands at 35 k-points) on 4 vCPUs (Intel Xeon).", "r²SCAN+rVV10 single point with band energies, 4 runs (9 atoms, 50 k-points): from 21 s (bands at 320 k-points) to 43 s (bands at 258 k-points) on 16 vCPUs (Intel Xeon), summing to 2.2 min.", "BoltzTraP2, band interpolation and Boltzmann transport (9 atoms, 9 bands, 530 irreducible k-points): 6 s on 4 vCPUs (Intel Xeon).", "Together these used 38 vCPU-minutes."]}}